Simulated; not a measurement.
{"formula": "KAu2UI8", "space_group": "P-1", "property": "magnetic ordering temperature, exchange couplings and magnons", "method": {"name": "r²SCAN+rVV10 fit to collinear orders' energies, with a classical Monte Carlo", "program": "The DFT code and UppASD 6.0.2", "known_error": "Our tests had too few crystals with such spins to give its error."}, "notes": ["The couplings are from the energies of collinear orders, with the relaxed crystal held. 14 runs were made, in cells of up to 24 atoms. The k-meshes have 24 points.", "The Curie–Weiss temperature is much rougher than an ordering temperature, and can have the wrong sign where couplings compete.", "With the same couplings, quantum spins S would have mean-field and Curie–Weiss temperatures (S + 1)/S times as large as these classical ones.", "The remaining notes are on the crystal's structure and ground state.", "A partly filled 5f shell has several states in r²SCAN, and a calculation can end in one that is up to 0.1 eV per atom above the lowest, with another gap and another ranking of the magnetic orders.", "The ground state's moments on uranium are the spins alone, without the orbital moments that spin–orbit coupling brings. The real moments on uranium, and their order, may be quite different, or they may vanish.", "r²SCAN puts the filled 5f levels of uranium too high and the empty ones too low, so the real gap may be much wider than r²SCAN's, as it was by 1.5 to 2 eV in our tests of three dioxides.", "r²SCAN+rVV10 can choose the wrong magnetic order, or give one to a crystal that really has none."], "caution": "Some of these results are doubtful; see the notes after them.", "values": {"neel_temperature_K": null}, "structure": {"cell": {"a": 7.375, "b": 7.98, "c": 9.497, "alpha": 76.64, "beta": 89.55, "gamma": 64.11}, "sites": [["K", "1a", 0, 0, 0], ["Au", "2i", 0.0653, 0.5739, 0.7556], ["U", "1b", 0, 0, 0.5], ["I", "2i", 0.2175, 0.2452, 0.4633], ["I", "2i", 0.2879, 0.7529, 0.3347], ["I", "2i", 0.2682, 0.2588, 0.9614], ["I", "2i", 0.3047, 0.7718, 0.7574]], "relaxed_in": "r²SCAN+rVV10", "starting_structure": "a calculated one from the Alexandria database"}, "ground_state": {"method": "r²SCAN+rVV10", "program": "dft", "energy_above_hull_meV_per_atom": 58, "magnetic_order": "antiferromagnetic"}, "notes_on_the_results": {"notes": ["The fit is too poor for any of the figures below to be given as a value. Such a misfit comes from couplings of more than two spins, from orbitals that are filled differently in different orders, or from longer couplings than could be fitted.", "They are fitted to E = −Σ J e·e over pairs of unit vectors, so a positive J favours parallel spins. There are 4 couplings, out to 9.5 Å, which take in those of longer bonds. Of the couplings, 2 are too small to tell from none, and taken as none. The fit misses the energies by 0.36 meV per spin, where those energies span 4.7 meV per spin. The spins are U 1.0 μB, as their shares of the net moment when all are parallel. Spin–orbit coupling is left out, and the functional describes the f moments of U badly, so what follows may be far from the truth.", "The chief couplings in meV, each with the first atom's number of such neighbours and how their spins lie: U–U −1.61 (2 at 7.38 Å, opposed), −0.42 (2 at 8.17 Å, opposed).", "All of one atom's couplings add up to: U +4.04 meV. In such a sum each counts as positive where it favours this order. In the model, parallel spins lie 4.0 meV per spin above this order, with the structure held.", "In the model this order is stable against every small turn, so no spiral, canting or other order lies lower.", "In a classical Monte Carlo (UppASD) it orders at 5.6 K, against 16 K in mean field. In one direction its order has next to no stiffness, since its layers or chains are hardly coupled or since couplings cancel, and a lone layer or chain of such spins never quite orders. So the Monte Carlo's figure is only an estimate: the temperature at which the order spreads across the finite sample that was simulated, or across one of its layers. Whether and where the real crystal orders would depend on its anisotropy and on quantum fluctuations, which are left out. The Curie–Weiss temperature is −16 K for these classical spins.", "Magnons, by UppASD's linear spin-wave theory without anisotropy: their band is 8.1 meV wide, and long waves travel at 8.4 km/s in the fastest direction. The long waves' speed in the slowest direction couldn't be settled.", "The remaining notes are on the crystal's structure and ground state.", "The crystal's relaxation moved far from the starting structure.", "The ground state's band edges weren't searched for again with spin–orbit coupling, so its gap with that may be too wide."]}, "run_times": {"this_property": ["r²SCAN+rVV10 single point, 14 runs (24 atoms, 24 k-points, spin-polarised): 35 s to 1.7 min each on 16 vCPUs (Intel Xeon), summing to 18 min.", "UppASD, classical Heisenberg Monte Carlo temperature scan with the model's ground state and spin waves (2 spins and 4 couplings per cell, supercells of some thousands of spins): 34 s on 16 vCPUs (AMD EPYC).", "Together these used 5.0 vCPU-hours."]}}